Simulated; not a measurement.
{"formula": "Ta2Mo2C3", "space_group": "C2/m", "property": "surface energy and work function", "of": {"face": "(2 0 1)", "termination": "Mo, with C at 0.32 Å beneath it as cut"}, "method": {"name": "r²SCAN on a slab", "program": "dft", "known_error": "In our r²SCAN tests, work functions were 0.2 eV too low on average and up to 0.7 (37 faces of 16 crystals), and five elements' mean surface energies within 21% of measurement; compounds' are untested."}, "notes": ["The surface stress is rough: in our test on one face of a metal, it went from 0.8 to 1.9 N/m with the mesh and the thickness.", "The cut breaks 31.7 Ta–Mo (3.06 to 3.13 Å), 7.9 Mo–C (2.18 Å), 7.9 Ta–C (2.15 Å) and 7.9 Ta–Ta (3.12 Å) bonds per nm², for the two new faces together.", "The slab is bare and stoichiometric. A learned potential (PET-OMat) chose its cut and starting positions, from which r²SCAN relaxed it. A reconstruction may have been missed, and no other thickness was tried.", "The values leave out spin–orbit coupling."], "values": {"surface_energy_J_per_m2": 2.12, "work_function_eV": 3.98, "tensile_surface_stress_averaged_over_directions_N_per_m": 2.8, "outer_atoms_move_out_from_slab_middle_A": {"Mo": -0.21}}, "structure": {"cell": {"a": 10.274, "b": 3.096, "c": 5.358, "beta": 101.74}, "sites": [["Ta", "4i", 0.3776, 0, 0.129], ["Mo", "4i", 0.1375, 0, 0.3683], ["C", "2a", 0, 0, 0], ["C", "4i", 0.2513, 0, 0.7565]], "relaxed_in": "r²SCAN", "starting_structure": "a calculated one from the Alexandria database", "slab": {"atoms": 28, "thickness_A": 13.2, "surface_cell": {"a": 3.1, "b": 8.29, "gamma": 79.2}}}, "ground_state": {"method": "r²SCAN", "program": "dft", "energy_above_hull_meV_per_atom": 44, "magnetic_order": "none"}, "run_times": {"this_property": ["The learned potential PET-OMat, first guess at the structure, which DFT may not use (7 atoms): 8 s on 4 vCPUs (AMD EPYC).", "The learned potential PET-OMat, screening and relaxations of candidate slabs, 3 runs (at most 112 atoms): from 29 s (1 face) to 92 s (15 faces) on 16 vCPUs, summing to 2.6 min.", "r²SCAN relaxation in a fixed cell, 2 runs (cell with vacuum, 7 steps): 64 s (28 atoms, 60 k-points) and 81 s (35 atoms, 36 k-points) on 16 vCPUs (Intel Xeon).", "r²SCAN single point (35 atoms, 72 k-points, cell with vacuum): 60 s on 16 vCPUs (AMD EPYC).", "r²SCAN single point, 4 runs: from 38 s (7 atoms, 2,160 k-points) to 2.2 min (28 atoms, 126 k-points, cell with vacuum) on 4 vCPUs, summing to 4.7 min.", "r²SCAN relaxation in a fixed cell (21 atoms, 84 k-points, cell with vacuum, 8 steps): 37 s on 16 vCPUs (AMD EPYC).", "r²SCAN single point (21 atoms, 198 k-points, cell with vacuum): 36 s on 16 vCPUs (AMD EPYC).", "Together these used 2.2 vCPU-hours.", "These runs were for 3 cuts of its faces together."]}}